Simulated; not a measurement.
{"formula": "GaSe", "space_group": "P6_3mc", "property": "a calculation that gave no result", "of": {"calculation": "a switching path"}, "method": {"name": "a switching path, for the crystal as relaxed in r²SCAN+rVV10", "program": "The DFT code for the ground state"}, "notes": ["The remaining notes are on the crystal's structure and ground state.", "The gap in r²SCAN+rVV10 is typically 20 to 30% too narrow, by our tests."], "structure": {"cell": {"a": 3.755, "c": 32.175}, "sites": [["Ga", "2a", 0, 0, 0], ["Ga", "2a", 0, 0, 0.0756], ["Ga", "2b", "1/3", "2/3", 0.2496], ["Ga", "2b", "1/3", "2/3", 0.3252], ["Se", "2a", 0, 0, 0.2137], ["Se", "2a", 0, 0, 0.3612], ["Se", "2b", "1/3", "2/3", 0.464], ["Se", "2b", "1/3", "2/3", 0.6116]], "relaxed_in": "r²SCAN+rVV10", "starting_structure": "a measured one from the Crystallography Open Database"}, "ground_state": {"method": "r²SCAN+rVV10", "program": "dft", "energy_above_hull_meV_per_atom": 0, "magnetic_order": "none"}, "notes_on_the_results": {"notes": ["The polarisation would be the change from a reference, a non-polar structure halfway to the reversed crystal, and each near one that DFT was given couldn't be relaxed, or changed too far as it relaxed. The search went on to far references, which take a large shear, or a shift of over 1.2 Å for some atom or 0.56 Å as a root mean square, but any that DFT was given couldn't be relaxed, or changed too far as it relaxed."]}, "run_times": {"this_calculation": ["r²SCAN+rVV10 relaxation, 9 runs (16 atoms): from 8 s (36 k-points, 2 steps) to 35 s (36 k-points, 20 steps) on 16 vCPUs (AMD EPYC), summing to 3.3 min.", "The learned potential PET-OMat, screening of polarisation-switching paths (16 atoms, 2 paths): 30 s on 4 vCPUs (AMD EPYC).", "r²SCAN+rVV10 single point, 2 runs (16 atoms, 300 k-points): 18 to 19 s each on 16 vCPUs (AMD EPYC).", "Together these used 65 vCPU-minutes."]}}